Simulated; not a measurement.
{"formula": "Rb3Ac2BiS6", "space_group": "C2/m", "property": "point defect", "of": {"defect": "F on S's site", "site": ["S", "8j", 0.2295, 0.3391, 0.7059]}, "method": {"name": "HSE06 supercell at one k-point, with the atoms held where r²SCAN+rVV10 left them after a search in PBEsol, and corrected for its size", "program": "VASP 6.6.1, with our DFT code for the band gap and the permittivities, and pydefect 0.10.1 for the correction", "known_error": "Twenty donors' levels were 0.13 eV from measured ones on average, but the eight deeper than 0.1 eV were 0.3 off and the worst 1.2."}, "notes": ["Charges from +1 to −1 were calculated, in a supercell of 48 atoms whose images lie 11.8 Å apart. There, at one mean-value k-point, away from Γ, VASP relaxed 13 defect structures with PBEsol, and then, with r²SCAN+rVV10, the best at each charge that the defect held. A relaxation stops, often at its first step in the second functional, once it is predicted to gain under 4 meV more in the first or 8 meV in the second, and that gain is counted. One that runs out of steps may have up to 50 meV left. The size correction (after Kumagai and Oba) uses a static permittivity of 9 to 22 by axis. Of two sites it is on the one that is lowest at a charge of +1, by 0.01 eV in PBEsol. Its other charges were started only there, and on another site its levels may differ.", "Only the nearest neighbours are listed, so longer bonds may be left out.", "In such a compound of Bi, HSE06's gap may be too wide as well as too narrow, and the levels' depths err with it.", "The remaining notes are on the crystal's structure and ground state.", "Without spin–orbit coupling, the gap in r²SCAN+rVV10 of a compound of Pb, Bi or Po can be far wider than the real one, as it is in PbTe and Bi₂Te₃.", "With spin–orbit coupling a gap in r²SCAN+rVV10 is usually too narrow, so it needn't be nearer the real one than the gap without."], "values": {"host_band_gap_eV": 3.76, "stable_charges": [1, -1], "further_charges_may_be_stable": true, "transition_levels": [{"charges": "+1/-1", "above_valence_band_eV": 2.54, "below_conduction_band_eV": 1.22}]}, "structure": {"cell": {"a": 7.508, "b": 13.004, "c": 8.04, "beta": 108.14}, "sites": [["Rb", "2a", 0, 0, 0], ["Rb", "4g", 0, 0.3337, 0], ["Bi", "2d", 0, 0.5, 0.5], ["Ac", "4h", 0, 0.1667, 0.5], ["S", "4i", 0.2467, 0, 0.7055], ["S", "8j", 0.2295, 0.3391, 0.7059]], "relaxed_in": "r²SCAN+rVV10", "starting_structure": "a calculated one from the Alexandria database"}, "ground_state": {"method": "r²SCAN+rVV10", "program": "our DFT code", "energy_above_hull_meV_per_atom": 3, "magnetic_order": "none"}, "notes_on_the_results": {"notes": ["VASP then ran HSE06 on three of the defect's structures and on the perfect cell, with the atoms held. Those are the states that were stable in r²SCAN or might become so, and the hybrid hasn't tested any other charge. The valence-band top is the perfect cell's highest level, moved by r²SCAN's step from its k-point to the true top, and the gap of 3.8 eV is HSE06's by our DFT code. These values leave out spin–orbit coupling, which narrows the ground state's gap by 0.53 eV.", "As the Fermi level rises through the gap, the defect's charge goes from +1 to −1. (+1/−1) lies 2.54 eV above the valence-band top and 1.22 eV below the conduction-band bottom. It takes more than one electron at once, but there the charge 0 lies 0.02 eV higher, so near that a negative U isn't shown.", "Counting from the valence-band top, the study from r²SCAN+rVV10's energies, in the same gap, has (+1/0) at 2.46 eV; (0/−1) at 2.50 eV.", "At a charge of +1, it has 2 Ac at 2.53 Å and 1 Rb at 3.13 Å, where S had 1 Bi at 2.88 Å, 2 Ac at 2.99 Å and 3 Rb at 3.33 to 3.43 Å (of which 2 Rb are now 3.87 Å away and 1 Bi is now 3.63 Å away), and lies 0.8 Å off the site. At a charge of −1, it has 2 Ac at 2.50 Å and 1 Rb at 2.72 Å, where S had 1 Bi at 2.88 Å, 2 Ac at 2.99 Å and 3 Rb at 3.33 to 3.43 Å (of which 2 Rb are now 3.96 Å away and 1 Bi is now 3.77 Å away), and lies 1.3 Å off the site."]}, "run_times": {"this_property": ["Our DFT code, r²SCAN single point, 2 runs (12 atoms): 9 s (3×3×3 k-mesh) and 23 s (5×5×5 k-mesh) on 4 vCPUs (AMD EPYC).", "Our DFT code, r²SCAN single point with band energies, 3 runs (12 atoms, 3×3×3 k-mesh): from 13 s (bands at 75 k-points) to 14 s (bands at 78 k-points) on 16 vCPUs (AMD EPYC), summing to 40 s.", "Our DFT code, r²SCAN single point with band energies (12 atoms, 63 k-points, bands at 4 k-points): 28 s on 4 vCPUs (AMD EPYC).", "Our DFT code, HSE06 single point with band energies (12 atoms, 18 k-points, bands at 6 k-points): 3.9 min on 16 vCPUs (AMD EPYC).", "Our DFT code, r²SCAN DFPT Γ-point phonons, permittivity and Born charges with their ground state (12 atoms, 3×3×3 k-mesh, 4×4×4 k-mesh for the field's response in a reduced basis, 384-point k-mesh for the sum of the electric susceptibility): 3.8 min on 16 vCPUs (AMD EPYC).", "pydefect, finite-size charge corrections, 14 runs: 2 s each on 4 vCPUs, summing to 28 s.", "Its runs, timed or not, include those on the perfect crystal, and the semilocal search for the defect's structures."]}}